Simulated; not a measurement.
{"film": "amorphous In–Ga–Zn oxide (In:Ga:Zn = 3:1:2)", "defect": "one H in an oxygen vacancy", "series": "Single H atoms in oxygen vacancies in amorphous In–Ga–Zn oxide (In:Ga:Zn = 3:1:2), from site to site", "method": "Plane-wave PAW DFT in our DFT code, at the one k-point (¼, ¼, ¼) and at the film's own fixed lattice. r²SCAN found the structures, with the middle of a smooth cutoff at 330 eV in the searches and then at 540 eV. HSE06, DD-PBE0 and HISS are single points at those structures, at 510 eV. DD-PBE0 has 1/ε∞ = 0.26 of exact exchange, by the film's calculated ε∞, and HISS is a double range-separated hybrid. An even number of electrons was relaxed without spin, and then tested for a lower magnetic state in r²SCAN, but in the hybrids only at saddles with a narrow gap. \"HSE06, relaxed\" is no single point, but has each structure converged again in HSE06. At each charge DFT relaxed starting structures about the site, and for a full shell that stayed there a learned potential proposed more. The lowest form at the site was taken, which needn't be the lowest in the cell. Where hops were searched, it then settled, step by step, into any lower minimum that it reaches with its electrons kept, either over less than 0.2 eV or, if that minimum is no hop away, by a way no higher than its lowest hop. Values are for the settled form unless they say otherwise. Only forms with the H on metal were searched, and a hydroxyl beside trapped electrons may lie lower. Further electrons count as the defect's if a metal within 4.2 Å of the H has a good share of them, so their trap may be a new bond beside it. Some starts at −1 moved metals or an O by 1 to 3 Å to make room for one, and how fast such a form arises is unknown. The learned potential followed up only the first round of those starts, and only where that gave a new or lower form. A formation energy has the Fermi level at the conduction edge, counts O from ½O₂ and H from ½H₂ at rest, and has Kumagai and Oba's correction for a charge's images. A level (q/q′) is the Fermi level at which those charges tie. Levels are counted from the same method's conduction edge in the perfect cell, with its atoms at rest, so a negative one is in the gap and a positive one in the band. That edge is at Γ, from a 2×2×2 mesh. Electrons that spread over more than a quarter of the atoms are the band's, and give no value. Atoms' shares and charges, lengths and harmonic wavenumbers are r²SCAN's. A free energy adds the ideal gas and three modes for each atom that comes or goes, and no other change in the film's vibrations or edges. To see whether the glass itself had relaxed, each full shell's form was undone, with any missing O put back in the best of up to 25 holes. A form one hop away wasn't, and may include such a gain. It's the end of one of the lowest few hops, and others may end lower. In, Ga and Zn count as bonded to O within 2.65, 2.35 and 2.5 Å, and to H within 2.45, 2.2 and 2.25. A bond to O is broken or made if it passes that by 0.15 Å on both sides. Coordinates are in Å from the O, the vacant site, the H or the middle of two H.", "film's_making": "The film is modelled by 7 cubic, periodic and stoichiometric cells of 168 atoms, with no surface and no hydrogen of their own. A learned potential cooled each from a melt, at 10 K/ps from 1,900 to 700 K, at no pressure. 1 more of this film's cells was dropped for beginning to crystallise. r²SCAN relaxed the cells to zero pressure, though a cube keeps a shear stress of about 1 GPa, and aged them: it put a vacancy (neutral, and +2) or a proton at each O, or a hydride beside each metal atom, relaxed, undid that and relaxed again, and kept any form that was over 0.04 eV lower with no O–O or metal–metal bond. A wider search can still find lower ones. A sputtered or ALD film isn't made so, and its structure may differ.", "known_errors": "At 34 sites r²SCAN's search was repeated with twice the effort and another seed. Of their 60 forms, 49 kept their energy within 0.05 eV. Seven came out lower, by up to 0.4 eV (about 30% of r²SCAN's gap), and four higher, by up to 0.75. Forms in five compositions were relaxed again in cells eight times as large, in r²SCAN at the lower cutoff and with no new search. Some bare vacancies then gave their electrons to the band, and fell by 0.4 to 1.5 eV (30% of r²SCAN's gap or more), so the small cell can hold forms that a film wouldn't. They were all three neutral ones whose filled level lay within 0.3 eV of the conduction edge, three of 13 from there to 0.7, and seven of nine at +1 within 0.6, but none of 13 deeper forms. With electrons kept at the defect, 39 levels moved by 0.05 eV (root mean square; 4% of that gap), and 81 formation energies by 0.06, but 20 others, in which more than five atoms move over 0.5 Å, by 0.18 (15%). At the same structures, 16 r²SCAN levels differed in VASP by 0.04 eV, and 40 formation energies by 0.07 (root mean squares; 3 and 5% of the gap). From each method's conduction edge, 29 levels lay on average 0.57 eV higher in r²SCAN than in the RPA with G₀W₀'s edge, and 0.40 higher in HSE06 (19 and 14% of G₀W₀'s gap). DD-PBE0's and HISS's differed from the RPA's by 2 and 5% of it (root mean squares), though their gaps are 17% wider. Those tests were made before starts that rearrange the film were added at −1. With about twice the starts, that form's energy then stayed within 0.05 eV at 11 of 16 sites, fell at two, by up to 0.7 eV (about half of r²SCAN's gap), and rose at three, by up to 0.5. In cells eight times as large, 20 forms with two electrons trapped beside one H were relaxed again too. Five of the nine whose filled level lay over r²SCAN's conduction edge or within 0.3 eV of it gave them to the band, but none of 11 deeper ones. With their electrons kept, their levels moved by 0.05 eV (root mean square; 3% of r²SCAN's gap). ", "lab_check": "We found no measured thermodynamic level or formation energy of this defect in an amorphous film, so those and their trends with composition are unchecked. In crystalline ZnO, r²SCAN makes H on an O site a shallow donor, as is observed. Five of hydrogen's harmonic wavenumbers in crystalline ZnO and In₂O₃ were 5.3% from measured ones in r²SCAN (root mean square, with the stretches' anharmonicity taken out), which just misses our bar of 5%. This defect's two were 8% low and 5% high. HSE06's gap of amorphous InGaZnO₄ is 21% under measured ones, and DD-PBE0's and HISS's are 8 to 9% over.", "cell": {"atoms": "In36 Ga12 Zn24 O96", "side_Å": 13.04, "film's_density_g/cm³": 6.19}, "site": "cell 3, site 82 (In3), an O that was chosen at random, apart from its cell's others", "that_O_in_the_perfect_film": {"its_metals_(and_how_many_O_each_has)": "In at 2.03 Å (5 O), In at 2.05 Å (6 O), In at 2.08 Å (6 O)", "Bader_charge_e": -1.27, "electron's_potential_energy_over_the_mean_at_O_eV": 0.18, "atoms_within_3.5_Å_xyz": "O 0.00 0.00 0.00; In -0.83 -0.60 1.76; In 1.56 -0.78 -1.08; In -1.16 1.21 -1.23; O -2.35 1.27 0.62; O 0.57 0.23 -2.80; O 0.21 -2.34 -1.92; O -0.23 -2.88 0.96; O 2.64 -1.60 0.66; O 0.19 2.76 -1.53; O 3.04 0.73 -0.91; O -0.83 1.07 3.03; O -2.35 -0.16 -2.43"}, "cell's_gap_eV": {"r²SCAN": 1.14, "HSE06": 2.22, "DD-PBE0": 3.0, "HISS": 3.11, "HSE06, relaxed": 2.29}, "calculated_static_permittivity_in_the_correction": 13.9, "charges": [{"charge": "+1", "starting_structures": "26", "hydrogen_is": "H on metal", "hydrogen": [{"nearest_O_Å": 2.643, "its_metals": "In at 1.92 Å (5 O), In at 2.02 Å (5 O), In at 2.34 Å (5 O)", "Bader_charge_e": -0.48}], "from_the_chosen_site_Å": 0.15, "film's_change": {"furthest_move": "O by 0.19 Å"}, "atoms_within_3.5_Å_xyz": "H 0.00 0.00 0.00; In -0.87 -0.53 1.62; In 1.52 -0.70 -1.14; In -1.20 1.37 -1.47; O -2.26 1.31 0.40; O 0.46 0.36 -2.76; O -0.28 -2.73 0.85; O 0.16 -2.19 -1.98; O 2.55 -1.48 0.57; O 2.91 0.86 -0.93; O -0.91 1.15 2.85; O 0.20 2.85 -1.56; O 0.49 -1.41 3.05; Ga -0.82 -3.25 -0.83; O -2.39 -0.06 -2.52", "H's_wavenumbers_cm⁻¹": [1310, 858, 586], "formation_energy_eV": {"r²SCAN": 3.18, "HSE06": 3.24, "DD-PBE0": 3.6, "HISS": 3.9, "HSE06, relaxed": 3.27}, "of_which_the_images'_correction_in_r²SCAN_eV": 0.11, "a_lower_form_one_hop_away": {"hop": "from H on metal to a hydroxyl", "barrier_in_r²SCAN_eV": 1.41, "formation_energy_eV": {"r²SCAN": 2.49, "HSE06": 2.45, "DD-PBE0": 2.83, "HISS": 3.28}}, "to_add_for_a_free_energy_eV": {"for its O, against 0.2 bar of O₂": {"100 °C": -0.39}, "for its H, against 0.05 bar of H₂": {"100 °C": 0.28}, "note": "Those two gases can't be in equilibrium together. In H₂, water sets a far lower potential for O, which wasn't calculated."}}, {"charge": "0", "starting_structures": "8, of which 5 gave electrons to the conduction band", "hydrogen_is": "H on metal", "hydrogen": [{"nearest_O_Å": 2.707, "its_metals": "In at 1.86 Å (5 O), In at 2.01 Å (5 O)", "Bader_charge_e": -0.47}], "trapped_electrons": {"of_the_highest_filled_level": "Ga with 3 O has 24% (and gains 0.44 e), In with 5 O has 14% (and gains 0.30 e)", "closest_of_those_metals": "Ga–In at 3.18 Å, against 3.41 in the perfect film"}, "from_the_chosen_site_Å": 0.29, "film's_change": {"furthest_move": "O by 1.73 Å", "move_over_0.5_Å": "2 O", "bonds_broken": "1 In–O, 1 Ga–O and 1 Zn–O", "bonds_made": "2 In–O"}, "trapped_electrons'_Kohn–Sham_level_eV": {"r²SCAN": -0.57, "HSE06": -1.19, "DD-PBE0": -1.93, "HISS": -1.83, "HSE06, relaxed": -1.12}, "formation_energy_eV": {"r²SCAN": 5.44, "HSE06": 5.42, "DD-PBE0": 5.44, "HISS": 5.86, "HSE06, relaxed": 5.42}}, {"charge": "−1", "starting_structures": "92, of which 67 gave electrons to the conduction band, 6 trapped their charge elsewhere in the film and 1 went to another place or bonding", "hydrogen_is": "H on metal", "hydrogen": [{"nearest_O_Å": 2.797, "its_metals": "In at 1.85 Å (5 O), In at 1.99 Å (5 O)", "Bader_charge_e": -0.47}], "trapped_electrons": {"of_the_highest_filled_level": "Ga with 3 O has 20% (and gains 0.67 e), In with 5 O has 15% (and gains 0.53 e)", "closest_of_those_metals": "Ga–In at 2.76 Å, against 3.41 in the perfect film"}, "from_the_chosen_site_Å": 0.36, "film's_change": {"furthest_move": "O by 1.85 Å", "move_over_0.5_Å": "2 O", "bonds_broken": "1 In–O, 1 Ga–O and 1 Zn–O", "bonds_made": "2 In–O"}, "atoms_within_3.5_Å_xyz": "H 0.00 0.00 0.00; In -1.03 -0.27 1.52; In 1.44 -0.61 -1.23; In -1.08 1.83 -1.63; O -0.38 -2.67 0.74; O -2.35 1.48 0.37; O 0.53 0.41 -2.85; O 2.52 -1.42 0.45; O 0.05 -2.10 -2.09; O 0.35 -1.24 2.90; O 2.90 0.91 -1.08; O -1.03 1.32 2.87; Zn 1.39 -2.53 1.65; Ga -0.92 -3.14 -0.94", "H's_wavenumbers_cm⁻¹": [1470, 773, 545], "trapped_electrons'_Kohn–Sham_level_eV": {"r²SCAN": -0.51, "HSE06": -1.16, "DD-PBE0": -1.9, "HISS": -1.75, "HSE06, relaxed": -1.19}, "formation_energy_eV": {"r²SCAN": 5.29, "HSE06": 5.0, "DD-PBE0": 4.68, "HISS": 5.09, "HSE06, relaxed": 4.96}, "of_which_the_images'_correction_in_r²SCAN_eV": 0.07, "to_add_for_a_free_energy_eV": {"for its O, against 0.2 bar of O₂": {"100 °C": -0.39}, "for its H, against 0.05 bar of H₂": {"100 °C": 0.29}, "note": "Those two gases can't be in equilibrium together. In H₂, water sets a far lower potential for O, which wasn't calculated."}}], "level_(+1/−1)_from_the_conduction_edge_eV": {"r²SCAN": 1.05, "HSE06": 0.88, "DD-PBE0": 0.54, "HISS": 0.59, "HSE06, relaxed": 0.84}, "that_level_with_the_lower_forms_one_hop_away_eV": {"r²SCAN": 1.4, "HSE06": 1.28, "DD-PBE0": 0.93, "HISS": 0.91}, "stable_charge_at_the_conduction_edge,_before_any_hop": {"r²SCAN": "+1", "HSE06": "+1", "DD-PBE0": "+1", "HISS": "+1", "HSE06, relaxed": "+1"}, "those_methods_agree_on_it": true, "formation_energy_of_this_site's_vacancy_with_no_H,_before_any_settling_elsewhere,_by_charge_eV": {"+2": {"r²SCAN": 4.19, "HSE06": 4.42, "DD-PBE0": 5.13, "HISS": 5.52, "HSE06, relaxed": 4.44}, "0": {"r²SCAN": 3.59, "HSE06": 3.39, "DD-PBE0": 3.43, "HISS": 3.87, "HSE06, relaxed": 3.39}}, "energy_of_filling_it_from_H₂,_for_each_H,_with_electrons_at_the_conduction_edge_eV": {"from charge 0 to +1": {"r²SCAN": -0.41, "HSE06": -0.16, "DD-PBE0": 0.17, "HISS": 0.03, "HSE06, relaxed": -0.12}, "from charge +2 to +1": {"r²SCAN": -1.01, "HSE06": -1.18, "DD-PBE0": -1.54, "HISS": -1.61, "HSE06, relaxed": -1.17}}, "notes": ["At charge 0, in r²SCAN, the highest filled level lies over the conduction edge or within 0.6 eV of it, so in a larger cell the band may take its electrons.", "At charge 0, the program warns of unconfirmed_state in HSE06 and DD-PBE0.", "At charge −1, a start in which the vacancy or its H went to another place or bonding lay 0.3 eV lower in the search."], "note_on_the_runs": "A run of rough relaxations has up to four, with the time of all and the steps of the longest.", "run_times": ["rough r²SCAN relaxations of a search, in our DFT code, 13 runs (168 atoms): 50 to 721 s each on 8 vCPUs (AMD EPYC, Intel Xeon).", "relaxations with a learned potential, and not DFT (168 atoms): 6 s on one shared H100.", "rough r²SCAN relaxations of a search, in our DFT code, 46 runs (168 atoms): 207 to 1,936 s each on 4 vCPUs (AMD EPYC, AMD EPYC 9755, Intel Xeon).", "r²SCAN relaxation and single point, in our DFT code, 5 runs (168 atoms): 186 to 786 s each on 8 vCPUs (AMD EPYC, AMD EPYC 9755).", "single points in HSE06, DD-PBE0, HISS, with the search for lower states, in our DFT code, 3 runs (168 atoms): 44 to 194 s each on one H100.", "HSE06 relaxation and single point, in our DFT code, 3 runs (168 atoms): 25 to 76 s each on one H100.", "single points in HSE06, DD-PBE0, HISS, with the search for lower states, in our DFT code, 2 runs (168 atoms): 39 to 52 s each on one H200.", "HSE06 relaxation and single point, in our DFT code, 2 runs (168 atoms): 23 to 31 s each on one H200.", "r²SCAN force constants by finite differences, in our DFT code, 3 runs (168 atoms): 281 to 339 s each on 8 vCPUs (AMD EPYC, AMD EPYC 9755).", "the molecule O₂ in each method, in our DFT code (2 atoms): 46 s on one H200.", "the molecule H₂ in each method, in our DFT code (2 atoms): 46 s on one H200.", "single points in r²SCAN, HSE06, DD-PBE0, HISS, with the search for lower states, in our DFT code (168 atoms): 130 s on one H200.", "single points in HSE06, with the search for lower states, in our DFT code (168 atoms): 42 s on one H200."]}